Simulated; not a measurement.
{"formula": "Sc2Pd3Ga5", "space_group": "Cmc2_1", "property": "orbital make-up of the electronic states", "method": {"name": "r²SCAN, with Löwdin's projections of the states", "program": "our DFT code", "known_error": "In our tests on 61 crystals, our DFT code and VASP agreed within 0.05 eV on a centre and 1 point on a share nine times in ten, but another choice of orbitals often changes a share by 10 to 60% of itself, and typically moves a centre by 0.1 eV, or by 0.3 for an early metal's d and 0.7 for a metal's p."}, "notes": ["Our DFT code projects the states on free atoms' orbitals, made orthogonal by Löwdin's method, and our own script averages over energy, so counts and shares are approximate.", "A shell's centre is the mean energy of the middle 80% of its filled states, over all its element's atoms, and its marks are the means around their 10% and 90% points. Its count includes its share of the bonds, so a formally empty shell has one too.", "Energies are from the Fermi level, and states are counted down to −12 eV, or −17 for Sc 3d, Ga 4s and Ga 4p. A shell may have gaps between its marks, so its centre is a mean and needn't be a level. Weight in a distant band can pull a mark far out, and the centre too.", "Densities of states are of both spins, and are converged to about 5%, except beside narrow peaks and in dips. Those at the Fermi level are averaged over about 0.1 eV, so beside a steep edge they take in its tail.", "The rest of the states lies in shells that aren't named, such as most elements' outer s, or in no orbital, as between the atoms. Most metals' empty p shells aren't projected on, so their neighbours' counts and shares take in part of that weight.", "The d shell of Sc is wide enough to take in part of the neighbours' states, so its weight in the filled states and at the Fermi level can be too high."], "values": {"filled_shells": {"Sc 3d": {"electrons_per_atom": 1.8, "centre_eV": -1.94, "lower_mark_eV": -6.0, "upper_mark_eV": -0.2}, "Pd 4d": {"electrons_per_atom": 9.2, "centre_eV": -3.79, "lower_mark_eV": -5.3, "upper_mark_eV": -2.3}, "Ga 4s": {"electrons_per_atom": 1.1, "centre_eV": -6.7, "lower_mark_eV": -9.3, "upper_mark_eV": -1.8}, "Ga 4p": {"electrons_per_atom": 2.2, "centre_eV": -3.26, "lower_mark_eV": -7.5, "upper_mark_eV": -0.5}}, "states_at_the_fermi_level_per_eV_per_atom": 0.36, "mean_states_per_eV_per_atom_in_ranges_from_the_fermi_level": {"−1.5 to 0 eV": 0.48, "−0.3 to 0 eV": 0.44, "0 to 0.3 eV": 0.36, "0 to 1.5 eV": 0.39}, "shares_at_the_fermi_level_percent": {"Ga 4p": 40, "Sc 3d": 36, "Pd 4d": 13, "Ga 4s": 5, "the rest": 5}, "states_at_the_fermi_level_per_eV_per_atom_of_its_element": {"Sc 3d": 0.66, "Pd 4d": 0.16, "Ga 4s": 0.04, "Ga 4p": 0.29}}, "structure": {"cell": {"a": 4.258, "b": 24.359, "c": 6.458}, "sites": [["Sc", "4a", 0, 0.0145, 0], ["Sc", "4a", 0, 0.3262, 0.017], ["Pd", "4a", 0, 0.1039, 0.7273], ["Pd", "4a", 0, 0.2758, 0.5288], ["Pd", "4a", 0, 0.4475, 0.786], ["Ga", "4a", 0, 0.1044, 0.3288], ["Ga", "4a", 0, 0.2051, 0.8169], ["Ga", "4a", 0, 0.2084, 0.234], ["Ga", "4a", 0, 0.3785, 0.4838], ["Ga", "4a", 0, 0.452, 0.186]], "relaxed_in": "r²SCAN", "starting_structure": "a calculated one from the Alexandria database"}, "ground_state": {"method": "r²SCAN", "program": "our DFT code", "energy_above_hull_meV_per_atom": 45, "magnetic_order": "none"}, "notes_on_the_results": {"notes": ["Within 1.5 eV of the Fermi level the density of states, per eV and atom and averaged over about 0.1 eV, is highest (0.62) at +1.45 eV. Within 1.5 eV of the Fermi level it is lowest (0.30) at +1.20 eV."]}, "run_times": {"this_property": ["Our DFT code, r²SCAN single point with density of states (20 atoms, 486 k-points, 2,560-point k-mesh for the density of states): 7.7 min on 16 vCPUs (Intel Xeon)."]}}